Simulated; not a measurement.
{"formula": "RbZnBe3F9", "space_group": "P-6c2", "property": "band gap", "method": {"name": "HSE06, without phonons or spin–orbit coupling, but for the values that name the coupling", "program": "dft"}, "structure": {"cell": {"a": 6.675, "c": 9.674}, "sites": [["Rb", "2a", 0, 0, 0], ["Zn", "2c", "1/3", "2/3", 0], ["Be", "6k", 0.4561, 0.0559, 0.25], ["F", "6k", 0.4249, 0.2766, 0.25], ["F", "12l", 0.0817, 0.4213, 0.1192]], "relaxed_in": "r²SCAN", "starting_structure": "a calculated one from the Materials Project"}, "values": {"band_gap_eV": 8.81, "gap_type": "indirect, but nearly direct", "valence_top_at": "K", "conduction_bottom_at": "Γ", "least_direct_gap_eV": 8.82, "least_direct_gap_at": "Γ", "band_gap_with_spin_orbit_eV": 8.81}, "ground_state": {"method": "r²SCAN", "program": "dft", "energy_above_hull_meV_per_atom": 0, "band_gap_eV": 7.03, "magnetic_order": "none"}, "notes_on_the_results": {"notes": ["Spin–orbit coupling doesn't change the gap in r²SCAN on this structure, and so is taken not to change HSE06's."], "on_the_method": {"known_error": "In our tests on 19 halides to which it gave over 6 eV, HSE06 was 2 eV narrower than the measured gap on average."}}, "run_times": {"this_property": ["HSE06 single point with band energies (28 atoms, 18 k-points, bands at 2 k-points): 31 s on 16 vCPUs (AMD EPYC).", "r²SCAN+SOC single point with band energies (28 atoms, 48 k-points, with a search for the band edges over many further k-points): 69 s on 16 vCPUs (AMD EPYC).", "Together these used 27 vCPU-minutes.", "Of these, the runs added for a study of the band edges with spin–orbit coupling (methods run: r²SCAN+SOC) used 18 vCPU-minutes.", "A calculation may also rest on runs that weren't added for it."]}}